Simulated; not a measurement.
{"formula": "Cs2TlPaS4", "space_group": "P2/m", "property": "refractive index and optical absorption", "method": {"name": "r²SCAN+rVV10 by independent particles, moved to HSE06's gap, without excitons, local fields, phonons or spin–orbit coupling", "program": "dft", "known_error": "In our tests on 54 crystals with direct gaps over 1.2 eV, it missed the refractive index measured below the gap by 3% on average, while Abbe numbers were about a quarter too high, and absorption near the edge was often only half the measured."}, "notes": ["If p, d or f levels of Tl and Pa form a band edge, spin–orbit coupling mixes them, which can brighten a weak or forbidden transition, though not one that parity forbids, and can shrink the spread between polarisations. r²SCAN+rVV10 misplaces the f levels of Pa, so the transitions from or to them are unreliable.", "The onsets share the error of HSE06's gap. In our three tests on gaps that end in an empty f level, HSE06 without spin–orbit coupling lay 0 to 1.1 eV above the measured optical gap.", "Coordinates of k are in the reciprocal axes of the conventional cell.", "The remaining notes are on the crystal's structure and ground state.", "Few compounds of Pa have been made, so a missing competing phase is likelier than usual.", "The gap in r²SCAN+rVV10 is typically 20 to 30% too narrow, by our tests.", "With spin–orbit coupling a gap in r²SCAN+rVV10 is usually too narrow, so it needn't be nearer the real one than the gap without."], "caution": "Some of these results are doubtful; see the notes after them.", "values": {"refractive_index_at_long_wavelengths": 2.29, "electronic_permittivity": 5.25, "refractive_index_at_589_nm": 2.46, "refractive_index_at_589_nm_by_polarisation": {"at 28° from c": 2.29, "along b": 2.46, "at 11° from a": 2.62}, "birefringence_at_long_wavelengths": 0.24, "birefringence_at_589_nm": 0.337, "abbe_number": null, "onset_of_direct_absorption_at_1_per_μm_eV": 2.65, "onset_above_band_gap_eV": 0.58, "onset_of_direct_absorption_at_10_per_μm_eV": 3.21, "direct_absorption_at_589_nm_per_μm": 0, "efficiency_of_an_ideal_solar_cell_0.5_μm_thick_by_direct_absorption_percent": 8.2}, "structure": {"cell": {"a": 7.76, "b": 4.198, "c": 8.2, "beta": 106.99}, "sites": [["Cs", "1a", 0, 0, 0], ["Cs", "1e", 0.5, 0.5, 0], ["Tl", "1f", 0, 0.5, 0.5], ["Pa", "1g", 0.5, 0, 0.5], ["S", "2m", 0.2879, 0, 0.686], ["S", "2n", 0.3064, 0.5, 0.3179]], "relaxed_in": "r²SCAN+rVV10", "starting_structure": "a calculated one from the Alexandria database"}, "ground_state": {"method": "r²SCAN+rVV10", "program": "dft", "energy_above_hull_meV_per_atom": 11, "magnetic_order": "none"}, "notes_on_the_results": {"notes": ["Every transition is moved up by 0.85 eV, which makes the least direct gap 2.30 eV, as in HSE06. The band gap in HSE06 is 2.06 eV, and without phonons nothing is absorbed between the two.", "The transition across r²SCAN+rVV10's least direct gap, at the zone-boundary point k = (0.5, 0, 0), is forbidden or nearly so: its Kane energy 2|p|²/m is under 0.01 eV. The first transition at that point whose mean Kane energy is 1 eV or more lies 2.60 eV higher.", "Direct absorption that is under 1 per μm, but can still matter in a thick piece, begins at the least direct gap of 2.30 eV.", "Some polarisation reaches 1 per μm at 2.62 eV, and at 2.86 eV all of them do, a spread of 0.23 eV. The first polarisation lies along a and the last nearly perpendicular to the ab plane, 88° apart.", "Up to 9 eV, the mean ε₂, smoothed by 0.1 eV, has peaks of 3.2 at 3.4 eV, 5.0 at 4.6 eV, 7.7 at 5.8 eV and 5.4 at 7.8 eV.", "The mean index rises by 0.2001 from 656 to 486 nm, for an Abbe number of 7.3, which doesn't count, since the crystal absorbs at or near those wavelengths.", "Sunlight (AM1.5G) offers 13.2 mA/cm² above the band gap of 2.06 eV, of which a film 500 nm thick on a mirror, with no reflection at its front, absorbs 5.1 by direct transitions. With only the radiative loss of a perfect absorber with that gap, a film's efficiency would be 8.2%.", "Spin–orbit coupling, which is left out, narrows the least direct gap by 0.24 eV, and may move the onsets by as much. The absorption at 589 nm could then be much stronger."]}, "run_times": {"this_property": ["HSE06 single point with band energies (8 atoms, 72 k-points, bands at 4 k-points): 2.1 min on 16 vCPUs (Intel Xeon).", "r²SCAN+rVV10 single point with independent-particle optics (8 atoms, 72 k-points, 36-point k-mesh for the optics, 91 bands, k·p interpolation between the k-points): 51 s on 4 vCPUs (Intel Xeon).", "r²SCAN+rVV10 single point with independent-particle optics (8 atoms, 72 k-points, 1 k-point for the optics, 26 empty bands): 33 s on 4 vCPUs (Intel Xeon).", "Together these used 40 vCPU-minutes."]}}